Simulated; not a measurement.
{"formula": "TbSb", "space_group": "Fm-3m", "property": "Seebeck coefficient against doping and temperature", "of": {"carriers": "electrons"}, "method": {"name": "Boltzmann equation at a constant relaxation time, on r²SCAN's bands with spin–orbit coupling and without rVV10", "program": "VASP 6.6.1 and BoltzTraP2 26.3.1", "known_error": "In our tests on six undoped semimetals at 300 K, it had the wrong sign in four, and missed the measured coefficients by 9 to 177 μV/K. In later tests with our DFT code on ScAs and WSi₂, whose bands overlap by over 1 eV, it had the right signs, and missed their small coefficients by up to 7 μV/K. Our only test on a doped crystal whose bands overlap by over 0.1 eV in r²SCAN was Cu₃SbSe₄, which is really a semiconductor, and there it missed measured coefficients by up to 340 μV/K."}, "notes": ["The bands are VASP's, with its own PAW files, since our DFT code can't give spin–orbit coupling with the PAW files that we made to hold 4f in the core. So their gap without the coupling can differ from the ground state's.", "Each mass is that of one parabolic band with as many electrons and the same conductivity or Seebeck coefficient. Those are of the electrons alone, and count the undoped crystal's own among them.", "While one sign of carrier conducts, the coefficient depends on how the relaxation time changes with energy, and not on its length. The second set of values has scattering in proportion to the density of states, which in doped crystals missed measurements by more, nearly always falling short, and sometimes had the wrong sign. Among undoped semimetals it had the measured sign in CoSi, NbP, NbAs, TaAs and ScAs, but on r²SCAN's bands not in Fe₂VAl.", "Doping only moves the Fermi level in the static crystal's bands, which is crude at 10²¹ per cm³. Phonon drag and polarons are left out, and whether the crystal can be so doped or so heated isn't calculated.", "The remaining notes are on the crystal's structure and ground state.", "Tb is calculated as trivalent, with its 4f electrons held in the core, so their moment and levels are left out. Its PAW file is pslibrary's, regenerated with an added f projector that was set by agreement with VASP.", "The ground state's values with spin–orbit coupling are our DFT code's without it, plus the changes that VASP finds in r²SCAN, since our DFT code can't add it with our PAW files that hold 4f electrons in the core."], "caution": "Some of these results are doubtful; see the notes after them.", "structure": {"cell": {"a": 6.185}, "sites": [["Tb", "4a", 0, 0, 0], ["Sb", "4b", 0.5, 0.5, 0.5]], "relaxed_in": "r²SCAN+rVV10", "starting_structure": "a measured one from the Crystallography Open Database"}, "values": {"net_doping_per_cm3": [1e+18, 1e+19, 1e+20, 1e+21], "seebeck_coefficient_microvolt_per_K": {"300 K": [-7, -7, -7, -10], "600 K": [-13, -13, -14, -19], "900 K": [-18, -18, -19, -28]}, "seebeck_coefficient_with_scattering_by_density_of_states_microvolt_per_K": {"300 K": [-4, -4, -3, -2], "600 K": [-6, -6, -6, -4], "900 K": [-8, -8, -8, -6]}, "conductivity_over_relaxation_time_1e18_per_ohm_m_s": {"300 K": [110, 110, 110, 150], "600 K": [110, 110, 120, 150], "900 K": [120, 120, 120, 150]}, "undoped_seebeck_coefficient_microvolt_per_K": {"300 K": -7, "600 K": -13, "900 K": -18}, "undoped_seebeck_coefficient_with_scattering_by_density_of_states_microvolt_per_K": {"300 K": -4, "600 K": -6, "900 K": -8}, "undoped_conductivity_over_relaxation_time_1e18_per_ohm_m_s": {"300 K": 110, "600 K": 110, "900 K": 120}, "undoped_carriers_of_each_sign_per_cm3": {"300 K": 4.7e+20, "600 K": 4.9e+20, "900 K": 5.2e+20}, "fermi_level_above_the_conduction_band_bottom_eV": {"300 K": [0.44, 0.44, 0.46, 0.68], "600 K": [0.44, 0.44, 0.46, 0.67], "900 K": [0.43, 0.44, 0.46, 0.67]}, "conductivity_mass_in_electron_masses": {"300 K": [0.21, 0.21, 0.22, 0.28], "600 K": [0.22, 0.22, 0.23, 0.28], "900 K": [0.23, 0.23, 0.23, 0.29]}, "seebeck_mass_in_electron_masses": {"300 K": [0.5, 0.5, 0.51, 0.62], "600 K": [0.51, 0.51, 0.52, 0.62], "900 K": [0.52, 0.53, 0.54, 0.63]}, "highest_power_factor_over_relaxation_time_1e10_W_per_m_K2_s": {"300 K": 1.4, "600 K": 5.4, "900 K": 12}, "doping_at_that_power_factor_per_cm3": {"300 K": 1e+21, "600 K": 1e+21, "900 K": 1e+21}, "seebeck_coefficient_at_that_power_factor_microvolt_per_K": {"300 K": -10, "600 K": -19, "900 K": -28}, "overlap_of_these_bands_eV": 1.31}, "ground_state": {"method": "r²SCAN+rVV10", "program": "our DFT code", "energy_above_hull_meV_per_atom": 0, "magnetic_order_without_4f_moments": "none"}, "notes_on_the_results": {"notes": ["The undoped crystal's own electrons and holes change the coefficient by 10 μV/K or more up to 10²⁰ per cm³ at 300 K, up to 10²¹ at 600 K and up to 10²¹ at 900 K, and the second set's often at heavier doping and lower temperature too. Those values hang on the overlap, and on giving electrons and holes the same relaxation time. r²SCAN can close a real gap. In our DFT code and without spin–orbit coupling, HSE06 gives these bands no gap.", "The bands have an overlap of 1.31 eV, against an overlap of 1.03 eV without spin–orbit coupling. A narrow gap or an overlap can change much with the method, and these results with it. The 4f electrons of Tb are held in the core. That leaves out their moments, which would scatter the carriers, and their levels, which may lie in the gap and trap them.", "Within 0.3 eV of their bottom, the conduction bands have minima at X (3 valleys). Valleys with a barrier of under 15 meV between them count as one.", "BoltzTraP2 interpolated the bands from 602 k-points that symmetry leaves distinct, and misses further points in and around the overlap by about 1 meV.", "If the real crystal has a gap, even HSE06 may leave it too narrow or closed, since the structure was relaxed without one, which can move the bonds that set it.", "The undoped values hang on the overlap, and the coefficient above all on the assumption that electrons and holes have the same relaxation time.", "The highest power factor is sought among the dopings of 10¹⁷ to 10²¹ per cm³ that give the coefficient the carriers' own sign, and leave the Fermi level within 0.5 eV of the overlap. At 300, 600 and 900 K it is still rising at one of those limits. At 300, 600 and 900 K its coefficient is under 100 μV/K in size, so the carriers' own conduction of heat would leave a poor thermoelectric."]}, "run_times": {"this_property": ["VASP, r²SCAN single point, 2 runs (2 atoms): 15 s (5×5×5 k-mesh, light settings) and 35 s (12×12×12 k-mesh) on 4 vCPUs (AMD EPYC).", "VASP, r²SCAN single point with band energies (2 atoms, 9×9×9 k-mesh, bands at 72 k-points): 32 s on 4 vCPUs (AMD EPYC).", "VASP, r²SCAN+SOC single point with band energies, 4 runs (2 atoms, 1,024 k-points): from 3.9 min (bands at 35 k-points) to 16 min (bands at 247 k-points) on 4 vCPUs (AMD EPYC), summing to 45 min.", "BoltzTraP2, band interpolation and Boltzmann transport (2 atoms, 8 bands, 602 irreducible k-points): 31 s on 4 vCPUs (AMD EPYC).", "BoltzTraP2, band interpolation and search for valleys (2 atoms, 8 bands, 602 irreducible k-points): 30 s on 4 vCPUs (AMD EPYC).", "Together these used 3.1 vCPU-hours."]}}